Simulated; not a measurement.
{"formula": "ZrNi2Al3", "space_group": "P6/mmm", "property": "optical response and colour of a metal", "method": {"name": "r²SCAN", "program": "dft", "known_error": "In our tests on 21 metals, its reflectance near 633 nm missed the measured one by 4 percentage points in the median, but by 19 to 28 in copper, TiN and AuAl₂, and in an earlier test by 38 in VN."}, "notes": ["The spectrum is that of independent particles, without local fields or spin–orbit coupling. The free electrons' damping isn't calculated, but taken as 0.1 eV. The transitions between bands are smeared by 0.1 eV, and their lifetimes, which would smooth peaks and dips, are left out.", "A reflectance is a flat surface's at normal incidence, and the colour is that of its mirror reflection in daylight. They and ε are means over polarisations. The film is free-standing and has that mean ε, and the sunlight is AM1.5G. The sphere is far smaller than the wavelength, and a value for a range is a mean over photon energy.", "The lowest plasmon is taken as the first energy at which ε₁ rises through zero with an ε₂ under 2, or under 5 if that zero is sharp. The strongest peak of energy loss can lie far higher. Over 8 eV ε₁ often grazes zero, so the plasmon can be many eV wide, and another zero could have counted. Its energy hasn't been tested against measurement."], "structure": {"cell": {"a": 5.085, "c": 3.905}, "sites": [["Zr", "1a", 0, 0, 0], ["Ni", "2c", "1/3", "2/3", 0], ["Al", "3g", 0.5, 0, 0.5]], "relaxed_in": "r²SCAN", "starting_structure": "a calculated one from the Alexandria database"}, "values": {"unscreened_plasma_energy_of_free_electrons_eV": 4.54, "least_unscreened_plasma_energy_over_polarisations_eV": 4.4, "polarisation_of_plasmon_and_onset": "none, as they are those of the mean ε", "lowest_plasmon_eV": 16.88, "interband_onset_eV": null, "reflectance_percent": {"450 nm": 45, "550 nm": 49, "633 nm": 52, "650 nm": 52}, "permittivity_at_633_nm": {"ε1": 1.7, "ε2": 20}, "interband_ε2": {"0.5 eV": 26, "0.75 eV": 22, "1 eV": 19, "1.25 eV": 19, "1.5 eV": 21, "2 eV": 20, "3 eV": 13, "5 eV": 9.1}, "colour_CIELAB": {"L*": 76, "a*": 1, "b*": 4, "C*": 4}, "sunlight_absorbed_by_an_opaque_piece_percent": 46, "daylight_through_a_10_nm_film_percent": 26, "width_of_hyperbolic_range_eV": 0.0, "absorption_of_a_small_sphere_in_water_um2_per_um3": {"400 to 700 nm": 15, "700 to 1350 nm": 6.0}, "mean_interband_ε2_from_800_to_2500_nm": 20}, "ground_state": {"method": "r²SCAN", "program": "dft", "energy_above_hull_meV_per_atom": 56, "magnetic_order": "none"}, "notes_on_the_results": {"notes": ["The free electrons' plasma energy is 4.54 eV (4.4 across c and 4.8 along c). The mean ε₁ first rises through zero at 1.08 eV, but with an ε₂ of 21 that is too damped to count as a plasmon. The lowest zero that is sharp, or has little loss, is the plasmon at 16.88 eV.", "Up to 8 eV, the mean ε₂ of the transitions between bands has a local peak of 18 at 4.1 eV. It is already over 1 at 0.3 eV, the lowest energy that is looked at, so no onset is given. A clear window, in which it stays under 1 just above the plasmon, is looked for only where the plasmon lies under 5 eV.", "At 633 nm, depending on the polarisation, it reflects 49% across c and 58% along c, a contrast of 8 points by the unrounded values.", "Between 0.5 and 5 eV, a small sphere of it in water absorbs with its most prominent peak at 3.76 eV, where its cross-section for each volume is 30 μm² per μm³ and ε is 1.0 + 12i for the polarisation that absorbs most. By 5 eV that cross-section has risen further, to 58. The sphere's plasmon needs ε₁ near −3.5 and a small ε₂.", "From 2.06 eV to 2.71 eV, ε₁ is negative for one polarisation and positive for another, and that is the widest of several such stretches. But to count as hyperbolic it has to be larger in size than ε₂ in both, and no such range is 0.05 eV wide. Within that stretch it comes nearest at 2.32 eV, where ε is 4.5 + 14i across c and −6.0 + 19i along c."]}, "run_times": {"this_property": ["r²SCAN single point with independent-particle optics (6 atoms, 891 k-points, 73 bands, k·p interpolation between the k-points): 35 s on 4 vCPUs (AMD EPYC)."]}}